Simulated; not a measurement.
{"formula": "C15H12N6O3Zn", "space_group": "P-1", "property": "electric field gradients and quadrupole couplings", "method": {"name": "r²SCAN+rVV10", "program": "dft", "known_error": "In our tests on 74 crystals, 83 quadrupole couplings of various elements lay typically 10% from the measured ones, and within 25% four times in five, though small ones can be far off."}, "notes": ["The gradients are for atoms at rest. Vzz is the tensor's principal value of largest size. A coupling is the size of eQVzz/h, for the isotope's tabulated quadrupole moment Q (Stone, IAEA, INDC(NDS)-0833, 2021). A site's number counts its element's sites in the structure's order.", "Our tests had no ²H, and no ¹⁴N in a molecule. Where water or a CH₃, NH₃ or NH₄ group turns, a measured coupling is an average, and can be far smaller.", "The remaining notes are on the crystal's structure and ground state.", "The gap in r²SCAN+rVV10 is typically 20 to 30% too narrow, by our tests."], "caution": "Some of these results are doubtful; see the notes after them.", "values": {"sites": {"Zn1": {"Vzz_1e21_V_per_m2": 2.01, "asymmetry": 0.38, "isotope": "67Zn", "quadrupole_coupling_size_MHz": 5.92, "highest_NQR_line_MHz": 1.73}, "Zn2": {"Vzz_1e21_V_per_m2": 1.21, "asymmetry": 0.94, "isotope": "67Zn", "quadrupole_coupling_size_MHz": 3.57, "highest_NQR_line_MHz": 0.953}, "C1": {"Vzz_1e21_V_per_m2": 4.45, "asymmetry": 0.06}, "C2": {"Vzz_1e21_V_per_m2": -3.61, "asymmetry": 0.11}, "C3": {"Vzz_1e21_V_per_m2": -3.67, "asymmetry": 0.13}, "C4": {"Vzz_1e21_V_per_m2": 4.3, "asymmetry": 0.07}, "C5": {"Vzz_1e21_V_per_m2": -3.76, "asymmetry": 0.26}, "C6": {"Vzz_1e21_V_per_m2": -2.76, "asymmetry": 0.86}, "C7": {"Vzz_1e21_V_per_m2": 4.5, "asymmetry": 0.1}, "C8": {"Vzz_1e21_V_per_m2": -3.49, "asymmetry": 0.06}, "C9": {"Vzz_1e21_V_per_m2": 2.73, "asymmetry": 0.95}, "C10": {"Vzz_1e21_V_per_m2": -3.78, "asymmetry": 0.02}, "C11": {"Vzz_1e21_V_per_m2": -2.87, "asymmetry": 1.0}, "C12": {"Vzz_1e21_V_per_m2": -3.67, "asymmetry": 0.23}, "C13": {"Vzz_1e21_V_per_m2": -3.53, "asymmetry": 0.11}, "C14": {"Vzz_1e21_V_per_m2": -3.57, "asymmetry": 0.09}, "C15": {"Vzz_1e21_V_per_m2": -3.6, "asymmetry": 0.22}, "O1": {"Vzz_1e21_V_per_m2": -16.4, "asymmetry": 0.83, "isotope": "17O", "quadrupole_coupling_size_MHz": 10.1, "highest_NQR_line_MHz": 2.76}, "O2": {"Vzz_1e21_V_per_m2": -15.4, "asymmetry": 0.89, "isotope": "17O", "quadrupole_coupling_size_MHz": 9.5, "highest_NQR_line_MHz": 2.56}, "O3": {"Vzz_1e21_V_per_m2": -16.4, "asymmetry": 0.82, "isotope": "17O", "quadrupole_coupling_size_MHz": 10.1, "highest_NQR_line_MHz": 2.76}, "N1": {"Vzz_1e21_V_per_m2": 5.38, "asymmetry": 0.92, "Vzz_axis": "at 89° to its shortest bond (to C)", "isotope": "14N", "quadrupole_coupling_size_MHz": 2.66, "highest_NQR_line_MHz": 2.61}, "N2": {"Vzz_1e21_V_per_m2": 5.07, "asymmetry": 0.78, "Vzz_axis": "at 90° to its shortest bond (to C)", "isotope": "14N", "quadrupole_coupling_size_MHz": 2.5, "highest_NQR_line_MHz": 2.37}, "N3": {"Vzz_1e21_V_per_m2": 5.32, "asymmetry": 0.92, "Vzz_axis": "at 89° to its shortest bond (to C)", "isotope": "14N", "quadrupole_coupling_size_MHz": 2.63, "highest_NQR_line_MHz": 2.57}, "N4": {"Vzz_1e21_V_per_m2": -6.13, "asymmetry": 0.87, "Vzz_axis": "towards a neighbouring C", "isotope": "14N", "quadrupole_coupling_size_MHz": 3.03, "highest_NQR_line_MHz": 2.93}, "N5": {"Vzz_1e21_V_per_m2": -6.01, "asymmetry": 0.87, "Vzz_axis": "towards a neighbouring C", "isotope": "14N", "quadrupole_coupling_size_MHz": 2.97, "highest_NQR_line_MHz": 2.87}, "N6": {"Vzz_1e21_V_per_m2": -6.28, "asymmetry": 0.82, "Vzz_axis": "towards a neighbouring C", "isotope": "14N", "quadrupole_coupling_size_MHz": 3.11, "highest_NQR_line_MHz": 2.96}, "H1": {"Vzz_1e21_V_per_m2": 2.73, "asymmetry": 0.08, "isotope": "2H", "quadrupole_coupling_size_MHz": 0.188, "highest_NQR_line_MHz": 0.145}, "H2": {"Vzz_1e21_V_per_m2": 2.73, "asymmetry": 0.08, "isotope": "2H", "quadrupole_coupling_size_MHz": 0.189, "highest_NQR_line_MHz": 0.146}, "H3": {"Vzz_1e21_V_per_m2": 2.72, "asymmetry": 0.08, "isotope": "2H", "quadrupole_coupling_size_MHz": 0.188, "highest_NQR_line_MHz": 0.145}, "H4": {"Vzz_1e21_V_per_m2": 3.13, "asymmetry": 0.19, "isotope": "2H", "quadrupole_coupling_size_MHz": 0.216, "highest_NQR_line_MHz": 0.172}, "H5": {"Vzz_1e21_V_per_m2": 2.81, "asymmetry": 0.07, "isotope": "2H", "quadrupole_coupling_size_MHz": 0.194, "highest_NQR_line_MHz": 0.149}, "H6": {"Vzz_1e21_V_per_m2": 2.77, "asymmetry": 0.09, "isotope": "2H", "quadrupole_coupling_size_MHz": 0.191, "highest_NQR_line_MHz": 0.148}, "H7": {"Vzz_1e21_V_per_m2": 3.04, "asymmetry": 0.17, "isotope": "2H", "quadrupole_coupling_size_MHz": 0.21, "highest_NQR_line_MHz": 0.166}, "H8": {"Vzz_1e21_V_per_m2": 3.24, "asymmetry": 0.16, "isotope": "2H", "quadrupole_coupling_size_MHz": 0.224, "highest_NQR_line_MHz": 0.177}, "H9": {"Vzz_1e21_V_per_m2": 2.71, "asymmetry": 0.09, "isotope": "2H", "quadrupole_coupling_size_MHz": 0.188, "highest_NQR_line_MHz": 0.145}, "H10": {"Vzz_1e21_V_per_m2": 2.78, "asymmetry": 0.09, "isotope": "2H", "quadrupole_coupling_size_MHz": 0.192, "highest_NQR_line_MHz": 0.148}, "H11": {"Vzz_1e21_V_per_m2": 2.72, "asymmetry": 0.1, "isotope": "2H", "quadrupole_coupling_size_MHz": 0.188, "highest_NQR_line_MHz": 0.146}, "H12": {"Vzz_1e21_V_per_m2": 2.68, "asymmetry": 0.09, "isotope": "2H", "quadrupole_coupling_size_MHz": 0.185, "highest_NQR_line_MHz": 0.143}}}, "structure": {"cell": {"a": 7.541, "b": 8.86, "c": 12.232, "alpha": 86.57, "beta": 81.82, "gamma": 85.98}, "sites": [["Zn", "1a", 0, 0, 0], ["Zn", "1g", 0, 0.5, 0.5], ["C", "2i", 0.0206, 0.3777, 0.263], ["C", "2i", 0.0867, 0.1543, 0.5674], ["C", "2i", 0.1335, 0.026, 0.7401], ["C", "2i", 0.1895, 0.7111, 0.1101], ["C", "2i", 0.1602, 0.0298, 0.6247], ["C", "2i", 0.2768, 0.919, 0.5702], ["C", "2i", 0.291, 0.2364, 0.9801], ["C", "2i", 0.3445, 0.9653, 0.29], ["C", "2i", 0.3687, 0.8573, 0.4759], ["C", "2i", 0.3914, 0.418, 0.4036], ["C", "2i", 0.3921, 0.7926, 0.5789], ["C", "2i", 0.4163, 0.8558, 0.3613], ["C", "2i", 0.4274, 0.68, 0.7601], ["C", "2i", 0.4549, 0.255, 0.681], ["C", "2i", 0.4752, 0.6829, 0.645], ["O", "2i", 0.0349, 0.4994, 0.6668], ["O", "2i", 0.143, 0.172, 0.0497], ["O", "2i", 0.213, 0.8378, 0.0323], ["N", "2i", 0.0258, 0.2589, 0.5207], ["N", "2i", 0.1159, 0.0227, 0.8359], ["N", "2i", 0.2783, 0.4986, 0.4473], ["N", "2i", 0.2843, 0.0569, 0.2316], ["N", "2i", 0.3456, 0.3479, 0.7113], ["N", "2i", 0.3805, 0.6827, 0.8546], ["H", "2i", -0.0178, 0.2698, 0.3045], ["H", "2i", 0.0395, 0.6052, 0.8131], ["H", "2i", 0.0873, 0.6398, 0.0897], ["H", "2i", 0.1502, 0.4516, 0.6844], ["H", "2i", 0.1477, 0.7539, 0.1919], ["H", "2i", 0.1664, 0.3735, 0.243], ["H", "2i", 0.1877, 0.1321, 0.1185], ["H", "2i", 0.2744, 0.7954, 0.9633], ["H", "2i", 0.3165, 0.6435, 0.1101], ["H", "2i", 0.2401, 0.2936, 0.9088], ["H", "2i", 0.3501, 0.3177, 0.0256], ["H", "2i", 0.394, 0.1485, 0.9518]], "relaxed_in": "r²SCAN+rVV10", "starting_structure": "a measured one from the Crystallography Open Database"}, "ground_state": {"method": "r²SCAN+rVV10", "program": "dft", "energy_above_hull_meV_per_atom": 384, "magnetic_order": "none"}, "notes_on_the_results": {"notes": ["By Löwdin's projections, N4's p orbital along the axis of Vzz holds 1.46 electrons, and the two across it 1.16 each on average; N5's p orbital along the axis of Vzz holds 1.45 electrons, and the two across it 1.17 each on average; N6's p orbital along the axis of Vzz holds 1.46 electrons, and the two across it 1.16 each on average. These counts move charge from anions to cations, so they compare only between sites with like neighbours, and to about 0.03 electron. In our tests such counts followed large changes of a gradient, but not always those of about 10%.", "Where the asymmetry is near 1, Vzz's sign and axis say little.", "The remaining notes are on the crystal's structure and ground state.", "Its volume ends 5% smaller than in the measured structure from which it began. The calculation leaves out thermal and zero-point expansion."]}, "run_times": {"this_property": ["r²SCAN+rVV10 single point with electric field gradients (74 atoms, 60 k-points): 54 s on 16 vCPUs (Intel Xeon).", "r²SCAN+rVV10 single point (74 atoms, 60 k-points): 42 s on 16 vCPUs (AMD EPYC).", "Together these used 26 vCPU-minutes."]}}